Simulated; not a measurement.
{"reaction": "SnCl3(NHtBu) → SnCl3(NH2) + Me2C=CH2", "what": "Loss of an alkene from NHtBu in (tert-butylamido)trichlorotin, in the gas", "ligands": {"NHtBu": "tert-butylamido", "NH2": "amido"}, "about": "Each species is calculated as one uncharged molecule in vacuum, in its lowest form found, whatever its form in a real solid, liquid or vapour. Molecules are chosen to fill series, and some have never been made.", "series": ["Loss of an alkene from NHtBu in MCl3(NHtBu), in the gas", "Loss of an alkene from X in SnCl3X, in the gas", "Loss of an alkene from NHtBu in Sn(NHtBu)Z3, in the gas"], "method": {"program": "The DFT code, in Gaussian basis sets, with all electrons and scalar relativity (X2C).", "structures": "Shapes, conformers and spins were searched with the learned potential OrbMol-v2. The lowest few of each spin were then relaxed in PBE0-D3(BJ), which also gave the harmonic vibrations. That used x2c-TZVPPall on C and H, and the energies' basis on other atoms.", "energies": "Single points on those structures, each with a search for lower electronic states, in x2c-TZVPPall (quadruple zeta from K on) with added diffuse functions, and with no counterpoise correction. Open shells are unrestricted, and so is a singlet where that lowers it. Each species has the spin that is lowest in ωB97M-V, which is the main method. ωB97M(2) is a double hybrid.", "CCSD(T)": "On restricted Hartree–Fock orbitals, in x2c-TZVPPall, plus MP2's change on going to x2c-QZVPPall with added diffuse functions. Hf to Hg instead have cc-pwCVTZ-PP and cc-pwCVQZ-PP, with core potentials. The valence is correlated, with any shells just under it, and the rest is frozen. It isn't extrapolated to a complete basis.", "thermal_terms": "An ideal gas at 1 bar, of rigid rotors with PBE0-D3(BJ)'s unscaled harmonic vibrations. The entropy of modes under about 100 cm⁻¹ is damped by Grimme's formula. Only one conformer counts, so entropies and free energies of floppy molecules are rough. All the methods share these terms, and the spin–orbit shift.", "charges_and_bond_orders": "Intrinsic charges and spin populations come from the DFT code's own form of intrinsic atomic orbitals, and bond orders are Wiberg–Mayer indices in similar orbitals.", "spin_orbit_coupling": "Its shift is that of self-consistent two-component PBE0, in a triple-zeta basis with spin–orbit core potentials on heavy atoms. A light degenerate radical has its first-order lowering instead, and a free F, Cl or Br atom has its hydride's shift plus that lowering (an atom's from the DFT code's built-in PBE atom)."}, "check_against_measurements": "This kind of step is unchecked, as the check had no such case. On 16 measured enthalpies of reductive elimination (of H2, CH4, SiH4 or a halogen, mostly from groups 13 and 14), ωB97M-V is off by a mean of 11 kJ/mol (3.7%), and passes the marks that were set beforehand.", "check_of_the_search": "Of 139 random reactions that were searched again, with 2.5 times the effort and other random starts, 0 of 263 species and 2 of 32 saddles came out over 4 kJ/mol lower. The largest fall in a barrier was 41 kJ/mol (13%). The reaction enthalpies moved by a mean of 0.1 kJ/mol (0.04%). That leaves out 1 whose repeat hadn't ended.", "products_less_reactants": {"enthalpy_at_298_K_kJ_per_mol": {"ωB97M-V": 72.2, "PBE0-D3(BJ)": 77.8, "r²SCAN-D4": 70.5, "ωB97M(2)": 75.8, "CCSD(T)": 73.3}, "agreement": "The 5 values agree on its sign. They span 7 kJ/mol, or 10% of ωB97M-V's.", "its_parts_kJ_per_mol": {"ωB97M-V electronic energy": 82.1, "spin–orbit shift": 0.0, "PBE0-D3(BJ) zero-point energy": -12.9, "heating to 298 K": 3.0}, "PBE0-D3(BJ)_entropy_at_298_K_J_per_mol_K": 194, "ωB97M-V_Gibbs_energy_at_1_bar_kJ_per_mol": {"298 K": 14, "500 K": -27, "700 K": -67}, "D3(BJ)_dispersion's_part_of_PBE0's_value_kJ_per_mol": 20.3}, "barrier": {"path": "One step, in the reactant's spin, in which a hydrogen moves from the alkyl group's second carbon to the ligand's donor atom, whose bond to that group breaks. No other mechanism was searched, and one may be faster.", "search": "It's the lowest found in 16 tries with the learned potential OrbMol-v2, refined in PBE0-D3(BJ). It was followed downhill to both sides in PBE0-D3(BJ) too.", "check_against_measurements": "This kind of step is unchecked, as the check had no such case. A check on 9 measured activation energies (of β-hydride elimination from alkyls of B, Al and Ga, and of the decay of SiH4, Si2H6 and GeH4) missed its marks, as only 5 gave a saddle in PBE0. With ωB97M-V added for such saddles, 9 of the same cases give one, and ωB97M-V is off by a mean of 10 kJ/mol (6.3%), and most on Si2H6, whose saddle lies under its products. Its changes between like molecules are 83% off, and too few are clear for a verdict.", "from_the_separate_reactants_to_the_saddle_without_tunnelling": {"enthalpy_at_298_K_kJ_per_mol": {"ωB97M-V": 271.0, "PBE0-D3(BJ)": 256.3, "r²SCAN-D4": 235.9, "ωB97M(2)": 272.6, "CCSD(T)": 273.5}, "agreement": "The 5 values agree on its sign. They span 38 kJ/mol, or 14% of ωB97M-V's.", "its_parts_kJ_per_mol": {"ωB97M-V electronic energy": 292.0, "spin–orbit shift": 0.0, "PBE0-D3(BJ) zero-point energy": -22.8, "heating to 298 K": 1.8}, "PBE0-D3(BJ)_entropy_at_298_K_J_per_mol_K": 16, "ωB97M-V_Gibbs_energy_at_1_bar_kJ_per_mol": {"298 K": 266, "500 K": 263, "700 K": 261}, "D3(BJ)_dispersion's_part_of_PBE0's_value_kJ_per_mol": 1.4}, "saddle_in_PBE0-D3(BJ)": {"imaginary_wavenumber_cm⁻¹": 1325, "breaking": [{"bond": "C–H", "length_Å": 1.242, "order": 0.54}, {"bond": "N–C", "length_Å": 2.33, "order": 0.29}], "forming": [{"bond": "N–H", "length_Å": 1.523, "order": 0.27}], "moving_hydrogen's_intrinsic_charge_e": 0.29, "centre's_intrinsic_charge_e": 1.31, "atoms_Å": "Sn 0.000 0.000 0.000; Cl 0.593 0.466 -2.198; Cl -0.764 1.998 0.918; Cl -1.929 -1.315 -0.139; C 1.892 -0.238 3.737; C 0.894 -1.212 3.499; C 1.240 -2.652 3.483; C -0.536 -0.840 3.547; N 1.328 -0.758 1.255; H 2.858 -0.590 4.086; H 1.566 0.721 4.126; H 1.946 -0.137 2.500; H 1.130 -3.017 4.513; H 2.275 -2.817 3.189; H 0.570 -3.228 2.849; H -0.862 -0.973 4.588; H -1.155 -1.478 2.918; H -0.694 0.207 3.291; H 1.883 -1.449 0.745"}}, "rates": {"method": "Transition-state theory for this one path, with no tunnelling or recrossing. It's capped where the step or its reverse would outrun the collisions of hard spheres 5 Å across. It's the forward rate alone, in the high-pressure limit, so a small molecule at a reactor's pressure can be far slower, and a surface far faster. The rates aren't checked against measurements, and an error of 10 kJ/mol changes one 8-fold at 300 °C. The methods share their entropies, whose error can be tenfold too, and isn't in the spread.", "200 °C": {"log10_of_the_rate_per_s": {"ωB97M-V": -16.1, "PBE0-D3(BJ)": -14.5, "r²SCAN-D4": -12.3, "ωB97M(2)": -16.3, "CCSD(T)": -16.4}, "spread_across_methods_in_powers_of_ten": 4.2, "in_ωB97M-V": {"set_by": "the saddle", "ΔH_kJ_per_mol": 272, "log10_of_the_prefactor_of_exp(−ΔH/RT)_per_s": 13.9}}, "300 °C": {"log10_of_the_rate_per_s": {"ωB97M-V": -10.8, "PBE0-D3(BJ)": -9.5, "r²SCAN-D4": -7.6, "ωB97M(2)": -11.0, "CCSD(T)": -11.1}, "spread_across_methods_in_powers_of_ten": 3.4, "in_ωB97M-V": {"set_by": "the saddle", "ΔH_kJ_per_mol": 272, "log10_of_the_prefactor_of_exp(−ΔH/RT)_per_s": 14.0}}, "400 °C": {"log10_of_the_rate_per_s": {"ωB97M-V": -7.1, "PBE0-D3(BJ)": -6.0, "r²SCAN-D4": -4.4, "ωB97M(2)": -7.2, "CCSD(T)": -7.3}, "spread_across_methods_in_powers_of_ten": 2.9, "in_ωB97M-V": {"set_by": "the saddle", "ΔH_kJ_per_mol": 272, "log10_of_the_prefactor_of_exp(−ΔH/RT)_per_s": 14.0}}}, "species": [{"species": "SnCl3(NHtBu)", "name": "(tert-butylamido)trichlorotin", "formula": "C4H10Cl3NSn", "spin": "singlet", "starts_relaxed": {"by the learned potential": 24, "by DFT, until clearly higher": 1}, "in_PBE0-D3(BJ)": {"bonds_to_the_centre": [{"ligand": "Cl", "count": 2, "distances_Å": {"Sn–Cl": 2.307}, "bond_order": 0.84, "relaxed_force_constant_N_per_m": 235, "ligand's_intrinsic_charge_e": -0.36}, {"ligand": "Cl", "count": 1, "distances_Å": {"Sn–Cl": 2.319}, "bond_order": 0.79, "relaxed_force_constant_N_per_m": 220, "ligand's_intrinsic_charge_e": -0.37}, {"ligand": "NHtBu", "count": 1, "distances_Å": {"Sn–N": 1.991}, "bond_order": 0.87, "relaxed_force_constant_N_per_m": 280, "ligand's_intrinsic_charge_e": -0.27}], "angles_degrees": {"Cl–Sn–Cl": [105, 108], "Cl–Sn–N": [106, 112, 117]}, "centre's_charge_e": {"intrinsic": 1.34, "Bader": 2.08}, "dipole_moment_D": 3.54, "highest_filled_level_eV": -7.62, "orbital_gap_eV": 5.37, "zero_point_energy_kJ_per_mol": 372.1, "entropy_at_298_K_J_per_mol_K": 488, "strongest_harmonic_infrared_bands_[cm⁻¹,km/mol]": [[381, 67], [390, 65], [527, 46], [1247, 81], [3125, 59]], "atoms_Å": "Sn 0.000 0.000 0.000; Cl 0.954 0.013 -2.100; Cl -0.078 2.185 0.773; Cl -2.200 -0.647 -0.209; C 2.027 -0.238 3.075; C 1.086 -1.312 2.534; C 1.574 -2.693 2.962; C -0.325 -1.082 3.050; N 1.050 -1.314 1.065; H 2.071 -0.269 4.165; H 1.693 0.758 2.777; H 3.040 -0.387 2.694; H 1.625 -2.762 4.050; H 2.573 -2.890 2.566; H 0.901 -3.466 2.591; H -0.348 -1.152 4.138; H -1.015 -1.821 2.640; H -0.689 -0.081 2.792; H 1.975 -1.426 0.666"}}, {"species": "SnCl3(NH2)", "name": "amidotrichlorotin", "formula": "H2Cl3NSn", "spin": "singlet", "starts_relaxed": {"by the learned potential": 24, "by DFT, until clearly higher": 4}, "in_PBE0-D3(BJ)": {"bonds_to_the_centre": [{"ligand": "Cl", "count": 1, "distances_Å": {"Sn–Cl": 2.312}, "bond_order": 0.8, "relaxed_force_constant_N_per_m": 229, "ligand's_intrinsic_charge_e": -0.37}, {"ligand": "Cl", "count": 2, "distances_Å": {"Sn–Cl": 2.297}, "bond_order": 0.85, "relaxed_force_constant_N_per_m": 243, "ligand's_intrinsic_charge_e": -0.35}, {"ligand": "NH2", "count": 1, "distances_Å": {"Sn–N": 1.997}, "bond_order": 0.87, "relaxed_force_constant_N_per_m": 282, "ligand's_intrinsic_charge_e": -0.31}], "angles_degrees": {"Cl–Sn–Cl": [107, 110], "Cl–Sn–N": [108, 116]}, "centre's_charge_e": {"intrinsic": 1.38, "Bader": 2.09}, "dipole_moment_D": 2.46, "highest_filled_level_eV": -8.63, "orbital_gap_eV": 6.19, "zero_point_energy_kJ_per_mol": 76.0, "entropy_at_298_K_J_per_mol_K": 393, "strongest_harmonic_infrared_bands_[cm⁻¹,km/mol]": [[388, 62], [398, 69], [560, 129], [671, 35], [3539, 33]], "atoms_Å": "Sn 0.000 0.000 0.000; Cl 1.933 0.566 1.136; Cl -1.257 1.912 -0.206; Cl -1.106 -1.552 1.283; N 0.264 -0.766 -1.825; H 0.830 -1.606 -1.812; H 0.695 -0.105 -2.460"}}, {"species": "Me2C=CH2", "name": "isobutene", "formula": "C4H8", "smiles": "C=C(C)C", "spin": "singlet"}], "run_times": ["search over shapes, conformers and spins, with the learned potential OrbMol-v2, 3 runs (7 to 19 atoms): 18 to 80 s each on 4 vCPUs (AMD EPYC, Intel Xeon).", "PBE0-D3(BJ) relaxations and vibrations, in the DFT code (19 atoms): 346 s on 8 vCPUs (AMD EPYC).", "single points in four functionals, with PBE0's charges and bond orders, in the DFT code, 2 runs (19 atoms): 177 to 213 s each on 8 vCPUs (AMD EPYC).", "PBE0-D3(BJ) relaxations and vibrations, in the DFT code, 2 runs (7 to 12 atoms): 16 to 426 s each on 4 vCPUs (AMD EPYC).", "single points in four functionals, with PBE0's charges and bond orders, in the DFT code, 2 runs (7 to 12 atoms): 53 to 80 s each on 4 vCPUs (AMD EPYC).", "PBE0 single points without and with spin–orbit coupling, in the DFT code, 2 runs (19 atoms): 25 to 27 s each on 8 vCPUs (AMD EPYC).", "CCSD(T) in a triple-zeta basis, and MP2 in a quadruple-zeta one, in the DFT code, 2 runs (19 atoms): 461 to 483 s each on 32 vCPUs (AMD EPYC).", "PBE0 single points without and with spin–orbit coupling, in the DFT code, 2 runs (7 to 12 atoms): 4 to 11 s each on 4 vCPUs (AMD EPYC).", "CCSD(T) in a triple-zeta basis, and MP2 in a quadruple-zeta one, in the DFT code (7 atoms): 26 s on 16 vCPUs (AMD EPYC).", "CCSD(T) in a triple-zeta basis, and MP2 in a quadruple-zeta one, in the DFT code (12 atoms): 16 s on 8 vCPUs (AMD EPYC).", "search for the saddle point, with the learned potential OrbMol-v2 (19 atoms): 331 s on 4 vCPUs (AMD EPYC).", "PBE0-D3(BJ) saddle search and vibrations, in the DFT code (19 atoms): 958 s on 8 vCPUs (AMD EPYC)."]}